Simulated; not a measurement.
{"formula": "Hf6WBi2", "space_group": "P-62m", "property": "electric field gradients and quadrupole couplings", "method": {"name": "r²SCAN", "program": "dft", "known_error": "In our tests on 74 crystals, 83 quadrupole couplings of various elements lay typically 10% from the measured ones, and within 25% four times in five, though small ones can be far off."}, "notes": ["The gradients are for atoms at rest. Vzz is the tensor's principal value of largest size. A coupling is the size of eQVzz/h, for the isotope's tabulated quadrupole moment Q (Stone, IAEA, INDC(NDS)-0833, 2021, and for Bi arXiv:2503.19488). A site's number counts its element's sites in the structure's order. The gradients are calculated with harder PAW data than usual, which can change the gradients at elements other than Bi by about a tenth.", "Spin–orbit coupling is left out, which can move the gradients at and beside Hf, W and Bi. In our tests it moved some heavy elements' by next to nothing, and Bi's in Bi₂Se₃ by over half."], "caution": "Some of these results are doubtful; see the notes after them.", "values": {"sites": {"Hf1": {"Vzz_1e21_V_per_m2": -16.1, "asymmetry": 0.79, "isotope": "177Hf", "quadrupole_coupling_size_MHz": 1313, "highest_NQR_line_MHz": 263}, "Hf2": {"Vzz_1e21_V_per_m2": -12.6, "asymmetry": 0.02, "isotope": "177Hf", "quadrupole_coupling_size_MHz": 1024, "highest_NQR_line_MHz": 220}, "W": {"Vzz_1e21_V_per_m2": 27.1, "asymmetry": 0.0}, "Bi": {"Vzz_1e21_V_per_m2": -2.6, "asymmetry": 0.0, "Vzz_axis": "along c", "isotope": "209Bi", "quadrupole_coupling_size_MHz": 26.5, "highest_NQR_line_MHz": 4.42}}}, "structure": {"cell": {"a": 7.923, "c": 3.703}, "sites": [["Hf", "3f", 0.3804, 0, 0], ["Hf", "3g", 0.7517, 0, 0.5], ["W", "1a", 0, 0, 0], ["Bi", "2d", "1/3", "2/3", 0.5]], "relaxed_in": "r²SCAN", "starting_structure": "a calculated one from the Open Quantum Materials Database"}, "ground_state": {"method": "r²SCAN", "program": "dft", "energy_above_hull_meV_per_atom": 64, "magnetic_order": "none"}, "notes_on_the_results": {"notes": ["By Löwdin's projections, Bi's p orbital along the axis of Vzz holds 1.22 electrons, and the two across it 1.24 each on average. These counts move charge from anions to cations, so they compare only between sites with like neighbours, and to about 0.03 electron. In our tests an imbalance of under 0.2 electron followed the gradient poorly.", "At Hf1, Hf2 and W, a coarser mesh of k-points may change the gradient by up to a quarter, or by 0.04 × 10²¹ V/m² where it is small."]}, "run_times": {"this_property": ["r²SCAN single point with electric field gradients (9 atoms, 2,662 k-points, 800 eV cutoff): 3.0 min on 16 vCPUs (Intel Xeon).", "r²SCAN single point with electric field gradients (9 atoms, 1,088 k-points, 800 eV cutoff): 6.4 min on 4 vCPUs (Intel Xeon).", "r²SCAN single point (9 atoms, 637 k-points): 1.8 min on 4 vCPUs (Intel Xeon).", "Together these used 81 vCPU-minutes."]}}